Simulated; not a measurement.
{"formula": "MnGa2AlS6", "space_group": "C2/c", "property": "orbital make-up of the electronic states", "method": {"name": "r²SCAN, with Löwdin's projections of the states", "program": "our DFT code", "known_error": "In our tests on 61 crystals, our DFT code and VASP agreed within 0.05 eV on a centre and 1 point on a share nine times in ten, but another choice of orbitals often changes a share by 10 to 60% of itself, and typically moves a centre by 0.1 eV, or by 0.3 for an early metal's d and 0.7 for a metal's p."}, "notes": ["Our DFT code projects the states on free atoms' orbitals, made orthogonal by Löwdin's method, and our own script averages over energy, so counts and shares are approximate.", "A shell's centre is the mean energy of the middle 80% of its filled states, over all its element's atoms, and its marks are the means around their 10% and 90% points. Its count includes its share of the bonds, so a formally empty shell has one too.", "The shares of the highest filled and the lowest empty state are means over any states that are degenerate with them. Those within 0.3 eV can differ, since a flatter band nearby can outweigh that state.", "The rest of the states lies in shells that aren't named, such as most elements' outer s, or in no orbital, as between the atoms. Most metals' empty p shells aren't projected on, so their neighbours' counts and shares take in part of that weight.", "The remaining notes are on the crystal's structure and ground state.", "r²SCAN can choose the wrong magnetic order, or give one to a crystal that really has none."], "caution": "The crystal's structure or ground state is in some doubt; see the notes after the results.", "values": {"filled_shells": {"Mn 3d": {"electrons_per_atom": 5.2, "centre_eV": -3.27, "lower_mark_eV": -4.7, "upper_mark_eV": -1.3}, "Ga 4s": {"electrons_per_atom": 0.9, "centre_eV": -8.23, "lower_mark_eV": -13.9, "upper_mark_eV": -4.5}, "Ga 4p": {"electrons_per_atom": 1.7, "centre_eV": null, "lower_mark_eV": null, "upper_mark_eV": -2.3}, "Al 3p": {"electrons_per_atom": 1.7, "centre_eV": null, "lower_mark_eV": null, "upper_mark_eV": -2.6}, "S 3p": {"electrons_per_atom": 4.7, "centre_eV": -3.05, "lower_mark_eV": -6.0, "upper_mark_eV": -0.9}}, "shares_within_0.3_eV_of_the_valence_band_top_percent": {"S 3p": 69, "Mn 3d": 23, "Ga 4p": 2, "Ga 4s": 1, "the rest": 5}, "shares_within_0.3_eV_of_the_conduction_band_bottom_percent": {"S 3p": 55, "Mn 3d": 34, "Ga 4p": 3, "Ga 4s": 1, "Al 3p": 1, "the rest": 6}, "shares_of_the_highest_filled_state_percent": {"S 3p": 69, "Mn 3d": 25, "Ga 4p": 1, "the rest": 5}, "shares_of_the_lowest_empty_state_percent": {"S 3p": 51, "Mn 3d": 36, "Ga 4p": 3, "Ga 4s": 2, "Al 3p": 1, "the rest": 7}}, "structure": {"cell": {"a": 11.513, "b": 10.565, "c": 6.351, "beta": 97.59}, "sites": [["Mn", "4e", 0, 0.0895, 0.25], ["Ga", "8f", 0.1827, 0.4074, 0.2937], ["Al", "4e", 0, 0.7428, 0.25], ["S", "8f", 0.1138, 0.0858, 0.6346], ["S", "8f", 0.1185, 0.2364, 0.098], ["S", "8f", 0.1281, 0.4089, 0.6247]], "relaxed_in": "r²SCAN", "starting_structure": "a calculated one from the Alexandria database"}, "ground_state": {"method": "r²SCAN", "program": "our DFT code", "energy_above_hull_meV_per_atom": 66, "magnetic_order": "antiferromagnetic"}, "notes_on_the_results": {"notes": ["Part of Ga 4p lies far down, among the s bands, which pull its lower mark down to −13.4 eV, and can pull its centre too, which comes out at −6.64 eV, so neither is given as a value.", "Part of Al 3p lies far down, among the s bands, which pull its lower mark down to −13.6 eV, and can pull its centre too, which comes out at −7.50 eV, so neither is given as a value.", "Energies are from the valence-band top, and states are counted down to −12 eV, or −17 for Ga 4s, Ga 4p, Al 3p and S 3p. A shell may have gaps between its marks, so its centre is a mean and needn't be a level. Weight in a distant band can pull a mark far out, and the centre too.", "The remaining notes are on the crystal's structure and ground state.", "Without a U, the gap in r²SCAN of a compound with moments on an open d shell can be several times too narrow."]}, "run_times": {"this_property": ["Our DFT code, r²SCAN single point with density of states (40 atoms, 45 k-points, 270-point k-mesh for the density of states, spin-polarised): 3.3 min on 16 vCPUs (AMD EPYC)."]}}